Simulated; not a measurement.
{"formula": "Na4ZnO3", "space_group": "Cc", "property": "relaxed structure and formation energy", "method": {"name": "r²SCAN", "program": "dft", "known_error": "On oxides and halides in our tests, it missed measured formation enthalpies by 0.07 eV per atom and volumes by 1% on average. Its competing phases and elements may have used any of our builds. Put on one zero, their energies agreed within 0.13 meV per atom in nine of ten, but about one magnetic run in fifty ended in another state."}, "notes": ["A learned potential took the relaxation's first steps, and DFT finished it. No distortion of lower symmetry was looked for, except any that an order of spins or orbitals brings, so the crystal may be unstable against one.", "The hull is built from a list of measured and predicted phases of these elements, in the same method. Most of those were relaxed by a learned potential and then loosely by DFT, which in a few left the potential's cell as it was.", "A label such as Na1 counts that element's sites, in the structure's order.", "The formation energy is relative to bcc Na, hcp Zn and O₂ molecules.", "Our list of phases has no other structure of this formula, so none was compared.", "The gap of an oxide of Zn, Cd, In or tetravalent Sn in r²SCAN is often half the real one."], "values": {"formation_energy_eV_per_atom": -1.459, "energy_above_hull_meV_per_atom": 28, "cohesive_energy_eV_per_atom": 3.25, "band_gap_eV": 1.77, "gap_is_direct": true, "least_direct_gap_eV": 1.77, "density_g_per_cm3": 2.91, "volume_Å3_per_atom": 14.67, "magnetic_order": "none", "dimensions_of_bonding": 3, "is_polar": true, "nearest_neighbours_Å": {"Zn–O": 1.87, "Na–O": 2.2}, "neighbours": {"Na1": "4 O (3 at 2.25 to 2.29 and 1 at 2.67 Å) [NaO₄, with angles of 85 to 131°]", "Na2": "4 O (2 at 2.35, 1 at 2.39 and 1 at 2.48 Å) [NaO₄, with angles of 87 to 134°]", "Na3": "4 O at 2.30 to 2.37 Å [NaO₄, with angles of 82 to 138°]", "Na4": "3 O (1 at 2.20, 1 at 2.25 and 1 at 2.26 Å) [NaO₃, with angles of 109, 122 and 124°]", "Zn": "3 O (1 at 1.87, 1 at 1.91 and 1 at 1.92 Å) [ZnO₃ trigonal plane]", "O1 and O3": "1 Zn at 1.91 to 1.92 Å and 5 Na at 2.20 to 2.48 Å", "O2": "1 Zn at 1.87 Å and 5 Na (4 at 2.26 to 2.35 and 1 at 2.67 Å)"}, "shortest_distances_of_other_pairs_Å": {"Na–Zn": 2.92, "Na–Na": 2.93}, "lowest_mixture_of_other_formulas": [{"formula": "Na6ZnO4", "space_group": "P6_3mc", "share_of_atoms": 0.589, "formation_energy_eV_per_atom": -1.461, "structure_is_from": "the Materials Project"}, {"formula": "Na10Zn4O9", "space_group": "C2", "share_of_atoms": 0.411, "formation_energy_eV_per_atom": -1.524, "structure_is_from": "the Materials Project"}], "energy_above_that_mixture_meV_per_atom": 28}, "structure": {"cell": {"a": 11.031, "b": 5.769, "c": 8.041, "beta": 113.47}, "sites": [["Na", "4a", 0, 0.1584, 0], ["Na", "4a", 0.0806, 0.2829, 0.6942], ["Na", "4a", 0.1729, 0.1613, 0.4063], ["Na", "4a", 0.2689, 0.3451, 0.1012], ["Zn", "4a", 0.4069, 0.1476, 0.7869], ["O", "4a", 0.0705, 0.5004, 0.9359], ["O", "4a", 0.2394, 0.0098, 0.6985], ["O", "4a", 0.4507, 0.4536, 0.7369]], "relaxed_in": "r²SCAN", "before_relaxation": {"source": "a calculated one from the Open Quantum Materials Database", "space_group": "Cc", "cell": {"a": 10.927, "b": 5.786, "c": 8.007, "beta": 112.94}, "sites": [["Na", "4a", 0, 0.1566, 0], ["Na", "4a", 0.0797, 0.2862, 0.6904], ["Na", "4a", 0.173, 0.1657, 0.4015], ["Na", "4a", 0.2696, 0.3396, 0.0895], ["Zn", "4a", 0.4041, 0.147, 0.7842], ["O", "4a", 0.0699, 0.4982, 0.9334], ["O", "4a", 0.2346, 0.0079, 0.6906], ["O", "4a", 0.448, 0.4562, 0.7365]]}}, "notes_on_the_results": {"notes": ["Through its 3 to 4 O, each Na shares edges with 1 to 5 Na and 0 to 1 Zn, and corners with 6 to 10 Na (Na–O–Na 85 to 175°) and 2 to 4 Zn. Through its 3 O, Zn shares an edge with 1 Na, and corners with 13 Na.", "The relaxed crystal is itself among the listed phases, one from OQMD.", "No moments survive from a start with parallel spins.", "The band gap is direct, at Γ."]}, "run_times": {"relaxation_and_ground_state": ["The learned potential PET-MAD, first guess at the structure, which DFT may not use (16 atoms): 8 s on 4 vCPUs (AMD EPYC).", "r²SCAN single point, 2 runs (16 atoms): 22 s (48 k-points, spin-polarised) and 22 s (200 k-points) on 4 vCPUs (Intel Xeon).", "r²SCAN relaxation (16 atoms, 48 k-points, 5 steps): 32 s on 4 vCPUs (Intel Xeon Platinum 8375C).", "r²SCAN single point with band energies, 2 runs (16 atoms, 48 k-points): 18 s (bands at 20 k-points) and 31 s (bands at 90 k-points) on 4 vCPUs (Intel Xeon 6975P-C).", "Together these used 8.9 vCPU-minutes."]}}